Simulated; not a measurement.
{"formula": "AgCd2ZnF8", "space_group": "P-1", "property": "band gap", "method": {"name": "HSE06, without phonons or spin–orbit coupling", "program": "dft", "known_error": "We have no test on such magnets, and in our tests on 44 magnetic insulators of 3d metals HSE06 missed the measured gap by 0.7 eV on average."}, "notes": ["Whether the gap is direct is judged in the zone of the magnetic cell, which is twice as large as the crystal's primitive cell and folds its bands.", "The remaining notes are on the crystal's structure and ground state.", "r²SCAN can choose the wrong magnetic order, or give one to a crystal that really has none."], "structure": {"cell": {"a": 4.902, "b": 4.951, "c": 6.961, "alpha": 87.4, "beta": 88.36, "gamma": 88.98}, "sites": [["Ag", "1a", 0, 0, 0], ["Cd", "2i", 0.4907, 0.5008, 0.7414], ["Zn", "1b", 0, 0, 0.5], ["F", "2i", 0.1684, 0.2224, 0.2865], ["F", "2i", 0.1666, 0.1906, 0.7409], ["F", "2i", 0.3119, 0.7323, 0.4937], ["F", "2i", 0.3219, 0.7144, 0.9992]], "relaxed_in": "r²SCAN", "starting_structure": "a calculated one from the Alexandria database"}, "values": {"band_gap_eV": 2.87, "gap_type": "indirect", "least_direct_gap_eV": 2.9, "sizes_of_the_largest_moments_within_atomic_spheres_μB": {"Ag": 0.64}}, "ground_state": {"method": "r²SCAN", "program": "dft", "energy_above_hull_meV_per_atom": 47, "band_gap_eV": 1.07, "magnetic_order": "antiferromagnetic"}, "run_times": {"this_property": ["HSE06 single point with band energies (24 atoms, 30 k-points, bands at 8 k-points, spin-polarised): 96 s on 16 vCPUs (Intel Xeon)."]}}